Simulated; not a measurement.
{"formula": "CdO", "space_group": "Fm-3m", "property": "the optical frequencies, with the atoms that move in each", "method": {"name": "lattice dynamics at Γ, starting from the crystal as relaxed in B3LYP", "program": "our DFT code", "run_in": "B3LYP", "as_run": ["Our DFT code calculated the vibrations at Γ by perturbation theory in B3LYP, for the relaxed crystal."], "in_general": "The harmonic frequencies at the zone centre of the primitive cell are calculated in the ground state's own method and magnetic order, for a metal or an insulator. They leave out the longitudinal shift, anharmonicity and the rest of the zone, so they can't show that a crystal is stable. Against 15 or more crystals' measurements, r²SCAN's and HSE06's highest frequency was typically 2 or 3% off, more if soft. Our DFT code gives the force constants, or VASP the forces on displaced atoms, from which our own scripts take them. The scripts impose the crystal's symmetry and the acoustic sum rule, and find the modes."}, "notes": ["Our DFT code calculated the vibrations at Γ by perturbation theory in B3LYP, for the relaxed crystal."], "values": {"lowest_optical_vibration_at_Γ_in_cm⁻¹": 227, "highest_vibration_at_Γ_without_the_longitudinal_shift_in_cm⁻¹": 227}, "structure": {"cell": {"a": 4.763}, "sites": [["Cd", "4a", 0, 0, 0], ["O", "4b", 0.5, 0.5, 0.5]], "relaxed_in": "B3LYP", "starting_structure": "a measured one from the Crystallography Open Database"}, "notes_on_the_results": {"notes": ["Optical vibrations at Γ in cm⁻¹: 227 (×3). Its kinetic energy is 88% O and 12% Cd.", "Each element's frequency in cm⁻¹, if one of its atoms moved in every primitive cell, all in step, with the other atoms held, as a root mean square over sites and directions: Cd 80 and O 212. That leaves out the forces between an atom and its own copies, the nearest 3.4 Å away, so an atom that moved alone could be far faster. The root mean square of all the frequencies at Γ, with the three acoustic ones as zero, is 160 cm⁻¹."]}, "run_times": {"this_calculation": ["Our DFT code, B3LYP DFPT Γ-point phonons with their ground state (2 atoms, 11×11×11 k-mesh): 51 s on 16 vCPUs (Intel Xeon)."]}}